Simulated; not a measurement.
{"formula": "V3CrFe2", "space_group": "P4/mmm", "property": "Bader charges", "method": {"name": "r²SCAN, with Bader's analysis of the density", "program": "our DFT code", "known_error": "In our tests on over 100 crystals, our DFT code's and VASP's mean charges of an element differed by 0.01 e in the median, and by about 0.3 e at most, in perchlorates, where our DFT code's match a calculation with all the electrons."}, "notes": ["Sites are numbered by element in the order of the structure's list, and are given only where an element's atoms differ by 0.05 e or more.", "A Bader charge is not an oxidation state: in a salt it's usually smaller, and in an alloy it also counts how the atoms share the space.", "Our own script averages the atoms' charges, and gives any maximum of the density on a bond between two like atoms of a non-metal or metalloid to those atoms.", "Electrons between the atoms, as in an electride, count as an atom's unless the density has a maximum there.", "The remaining notes are on the crystal's structure and ground state.", "r²SCAN puts the magnetic metals Cr, Fe and Co too low in energy beside many of their compounds, so one that has been made can seem unstable, most of all where that element is among its competing phases.", "r²SCAN can give a metal moments that are too large, or that the real one lacks, and can choose the wrong order.", "r²SCAN's large moments on V made several metals' volumes over 5% too large in our tests."], "values": {"mean_charges_e": {"V": 0.67, "Cr": -0.39, "Fe": -0.82}, "charges_of_unlike_sites_e": {"V1": 0.78, "V2": 0.62}, "mean_basin_volumes_Å3": {"V": 11.1, "Cr": 13.9, "Fe": 14.9}}, "structure": {"cell": {"a": 2.949, "c": 8.833}, "sites": [["V", "1a", 0, 0, 0], ["V", "2g", 0, 0, 0.3328], ["Cr", "1d", 0.5, 0.5, 0.5], ["Fe", "2h", 0.5, 0.5, 0.1684]], "relaxed_in": "r²SCAN", "starting_structure": "a calculated one from the Alexandria database"}, "ground_state": {"method": "r²SCAN", "program": "our DFT code", "energy_above_hull_meV_per_atom": 11, "magnetic_order": "ferrimagnetic"}, "run_times": {"this_property": ["Our DFT code, r²SCAN single point with Bader charges (6 atoms, 1,152 k-points, spin-polarised): 84 s on 4 vCPUs (Intel Xeon)."]}}